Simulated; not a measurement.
{"formula": "Be2SiO4", "space_group": "R-3", "property": "the electronic and static permittivities, Born charges and optical vibrations at Γ", "method": {"name": "the dielectric response, starting from the crystal as relaxed in HSE06+D3", "program": "our DFT code", "run_in": "HSE06+D3", "as_run": ["Our DFT code calculated the response to a field and the vibrations at Γ by perturbation theory in HSE06+D3, for the relaxed crystal."], "by_quantity": ["birefringence: HSE06+D3, of the electrons alone, at long wavelengths; in size", "refractive index: HSE06+D3, of the electrons alone, at long wavelengths"], "in_general": "Perturbation theory gives the electronic permittivity and, except in most magnets, the Born charges. Where it can't take the ground state's functional, another stands in. Harmonic vibrations give the ions' part. Against measurements, r²SCAN's electronic permittivity was typically 5% off (HSE06's 2%), at worst 31% high or 66% low, and the top frequency 3%. Across 120 crystals, r²SCAN's static permittivity was typically 4% off below 20, and 21% above. Our DFT code gives the electrons' response and force constants. A repeat uses VASP. Our own scripts take slopes where runs give only forces or Berry phases, impose symmetry and sum rules, find the modes, and apply Gonze and Lee's formulas."}, "notes": ["Our DFT code calculated the response to a field and the vibrations at Γ by perturbation theory in HSE06+D3, for the relaxed crystal."], "structure": {"cell": {"a": 12.38, "c": 8.189}, "sites": [["Be", "18f", 0.0158, 0.21, 0.4156], ["Be", "18f", 0.0177, 0.2118, 0.0844], ["Si", "18f", 0.0162, 0.2116, 0.7499], ["O", "18f", 0.0003, 0.6675, 0.5834], ["O", "18f", 0.0869, 0.2088, 0.5842], ["O", "18f", 0.0877, 0.2091, 0.2498], ["O", "18f", 0.0882, 0.21, 0.9157]], "relaxed_in": "HSE06+D3", "starting_structure": "a measured one from the Crystallography Open Database"}, "values": {"electronic_permittivity": 2.71, "static_permittivity": 5.8, "refractive_index": 1.646, "birefringence": 0.016, "lowest_optical_vibration_at_Γ_in_cm⁻¹": 158, "highest_vibration_at_Γ_without_the_longitudinal_shift_in_cm⁻¹": 1053, "highest_vibration_at_Γ_with_the_longitudinal_shift_in_cm⁻¹": 1147}, "notes_on_the_results": {"notes": ["Electronic permittivity ε∞, with the ions held: 2.69 in the plane of a and b and 2.74 along c, with a mean of 2.71. Well below the gap and above the vibrations, the mean gives a refractive index of 1.646, and the birefringence is 0.016, with the higher index for a field along c.", "Born charges in e, as means over directions, with their range over an element's sites: Be +1.92, Si +3.23, O −1.77 to −1.76.", "Static permittivity, with the ions free and the cell held: 5.76 in the plane of a and b and 5.89 along c, with a mean of 5.81. Of the 3.10 that the ions add to the mean, 0.53 comes from the vibration at 720 cm⁻¹ (kinetic energy 55% Be and 43% O), 0.40 from that at 756 cm⁻¹ (63% Be and 35% O) and 0.36 from that at 423 cm⁻¹ (80% O and 11% Si). The lowest vibration that adds 0.1 or more is at 348 cm⁻¹ (94% O), and adds 0.17. The polar vibrations' mean frequency, weighted by what each adds and taken over inverse squares, is 618 cm⁻¹.", "Optical vibrations at Γ, without the longitudinal shift, run from 158 to 1053 cm⁻¹, and number 123. The lowest one's kinetic energy is 72% O and 19% Si, and the highest one's 59% O, 29% Si and 12% Be. With the field that a long polar wave brings, the highest frequency in any direction is 1147 cm⁻¹, and that vibration's kinetic energy is 51% O, 24% Be and 24% Si."]}, "run_times": {"this_calculation": ["Our DFT code, HSE06+D3 DFPT Γ-point phonons with their ground state (42 atoms, 3×3×3 k-mesh): 14 min on 32 vCPUs (Intel Xeon).", "Our DFT code, HSE06 single point (42 atoms, 2×2×2 k-mesh): 7 s on 16 vCPUs (AMD EPYC).", "Our DFT code, HSE06 DFPT permittivity and Born charges with their ground state (42 atoms, 2×2×2 k-mesh): 5.8 min on 16 vCPUs (Intel Xeon).", "Together these used 9.0 vCPU-hours."]}}